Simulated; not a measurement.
{"formula": "Zn4P6N12S", "space_group": "I-43m", "property": "point defect", "of": {"defect": "N on S's site"}, "method": {"name": "HSE06 supercell at one k-point, with the atoms held where r²SCAN left them after a search in PBEsol, and corrected for its size", "program": "VASP 6.6.1, with our DFT code for the band gap and the permittivities, and pydefect 0.10.1 for the correction"}, "notes": ["Charges from +1 to −1 were calculated, in a supercell of 92 atoms whose images lie 11.6 Å apart. There, at one mean-value k-point, away from Γ, VASP relaxed nine defect structures with PBEsol, and then, with r²SCAN, the best at each charge that the defect held. A relaxation stops, often at its first step in the second functional, once it is predicted to gain under 4 meV more in the first or 8 meV in the second, and that gain is counted. One that runs out of steps may have up to 50 meV left. The size correction (after Kumagai and Oba) uses a static permittivity of 8.1.", "The remaining notes are on the crystal's structure and ground state.", "The gap in r²SCAN is typically 20 to 30% too narrow, by our tests."], "caution": "Some of these results are doubtful; see the notes after them.", "values": {"stable_charges": null, "transition_levels": null}, "structure": {"cell": {"a": 8.176}, "sites": [["Zn", "8c", 0.1658, 0.1658, 0.1658], ["P", "12d", 0.25, 0.5, 0], ["N", "24g", 0.1401, 0.1401, 0.41], ["S", "2a", 0, 0, 0]], "relaxed_in": "r²SCAN", "starting_structure": "a calculated one from the Materials Project"}, "ground_state": {"method": "r²SCAN", "program": "our DFT code", "energy_above_hull_meV_per_atom": 0, "magnetic_order": "none"}, "notes_on_the_results": {"notes": ["VASP then ran HSE06 on three of the defect's structures and on the perfect cell, with the atoms held. Those are the states that were stable in r²SCAN or might become so, and the hybrid hasn't tested any other charge. The valence-band top is the perfect cell's highest level, moved by r²SCAN's step from its k-point to the true top, and the gap of 5.8 eV is HSE06's by our DFT code.", "Its levels in HSE06 aren't settled, since not every run finished soundly.", "Counting from the valence-band top, the study from r²SCAN's energies, in the same gap, has (0/−1) at 1.34 eV.", "These further numbers aren't settled. By HSE06's own states, at 0 and −1, (0/−1) lies 1.35 eV above the valence-band top."], "on_the_method": {"known_error": "This sort of defect wasn't checked systematically, but donors' levels deeper than 0.1 eV were 0.3 eV from measured ones on average, and anion vacancies' 0.5 eV."}}, "run_times": {"this_property": ["Our DFT code, r²SCAN single point (23 atoms, 32 k-points): 10 s on 4 vCPUs (AMD EPYC).", "Our DFT code, HSE06 single point with band energies (23 atoms, 3×3×3 k-mesh, bands at 4 k-points): 62 s on 16 vCPUs (AMD EPYC).", "Our DFT code, r²SCAN single point with band energies (23 atoms, 4×4×4 k-mesh, bands at 4 k-points): 13 s on 4 vCPUs (AMD EPYC).", "Our DFT code, r²SCAN DFPT Γ-point phonons, permittivity and Born charges with their ground state (23 atoms, 32 k-points, further k-points of its own for the field's response): 43 s on 16 vCPUs (AMD EPYC).", "pydefect, finite-size charge corrections, 9 runs: 2 s each on 4 vCPUs, summing to 18 s.", "Its runs, timed or not, include those on the perfect crystal, and the semilocal search for the defect's structures."]}}